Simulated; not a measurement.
{"property": "segregation of a dopant, solute or vacancy to a planar fault", "host": "Hf", "host_structure": "hcp", "fault": "I2 stacking fault on (0 0 0 1)", "guest": "Li on a site of Hf", "series": ["Guests on sites of Hf at the I2 stacking fault on (0 0 0 1) in hcp Hf"], "definition": "A segregation energy is that of the cell with the guest at a site, less that with it at the reference, 11.4 Å from the fault's middle. A negative one means that the fault binds the guest.", "method": "r²SCAN, with plane waves and PAW, in a fixed periodic cell of 120 sites, in which the faults lie 25 Å apart and the guest 11.1 Å from its images. The learned potential PET-MAD, which knows no charge, relaxed 12 starts, with the guest or its neighbours pushed off each site. r²SCAN relaxed every atom, from each ideal site, keeping each start's symmetry. The plane waves faded out smoothly about a cutoff of 330 eV, with Gaussian smearing of 0.2 eV, and energies are taken to zero width. It was relaxed on 3×3×1 k-points, and its energy is on 6×6×2. The DFT code's search for lower electronic states ran on each final structure, on the coarser mesh, and included magnetic ones. PBEsol and RPBE repeated the main sites as single points on r²SCAN's structures, at 300 and 300 eV. The structures were scaled by 0.989 for PBEsol and 1.012 for RPBE, which brings the pure host to that functional's own volume. There is no spin–orbit coupling, and no vibration or temperature. Neighbours are listed out to 3.81 Å, or to 1.22 times the nearest one's distance if that is more.", "known_errors": "No segregation energy has been checked directly. The changes that they imply in an intrinsic fault's energy missed their check against four measured alloys of Cu and Ag, with 5 to 10% of solute: all fell, as measured, but the median error was 75% (8 mJ/m²), and the three of Cu fell too far. Wider or longer cells, or denser k-meshes, moved the energies of ten substitutional solutes in nonmagnetic elemental metals by 0.005 eV (5%) on average, and at most by 0.02. Larger cells weren't tried in compounds. A search with three times the starts and no symmetry changed one of 13 cases drawn at random, none of them an interstitial, by over 0.01 eV. That was Ni in TiN, by 0.06, which can leave its site in several directions. A metal's expansion is an estimate, corrected by the finer mesh's stress and a guessed stiffness, and can differ by 0.05 Å from its relaxed structure's.", "segregation_energy_on_the_site_nearest_the_fault's_middle_eV": {"r2SCAN": -0.092, "PBEsol": -0.052, "RPBE": -0.084}, "agreement": "The methods agree on the sign. They span 0.04, or 53% of their mean size.", "sites": [{"height_ang": -1.28, "segregation_energy_eV": {"r2SCAN": -0.092, "PBEsol": -0.052, "RPBE": -0.084}, "r2SCAN": {"without_the_guest": {"stacking": "cubic", "neighbours_ang": "3 Hf at 3.144, 3 Hf at 3.160, 6 Hf at 3.199"}, "neighbours_ang": "3 Hf at 3.171, 3 Hf at 3.187, 6 Hf at 3.232", "move_off_the_site_ang": 0.01, "segregation_on_the_coarser_mesh_eV": -0.047}}, {"height_ang": -3.83, "segregation_energy_eV": {"r2SCAN": -0.088, "PBEsol": -0.068, "RPBE": -0.067}, "r2SCAN": {"without_the_guest": {"stacking": "hexagonal", "neighbours_ang": "3 Hf at 3.137, 3 Hf at 3.144, 6 Hf at 3.199"}, "neighbours_ang": "3 Hf at 3.132, 3 Hf at 3.136, 6 Hf at 3.206", "move_off_the_site_ang": 0.01, "segregation_on_the_coarser_mesh_eV": -0.062}}, {"height_ang": -8.88, "segregation_energy_eV": {"r2SCAN": 0.013}, "r2SCAN": {"without_the_guest": {"stacking": "hexagonal", "neighbours_ang": "3 Hf at 3.123, 3 Hf at 3.130, 6 Hf at 3.199"}, "neighbours_ang": "3 Hf at 3.111, 3 Hf at 3.118, 6 Hf at 3.192", "move_off_the_site_ang": 0.0, "segregation_on_the_coarser_mesh_eV": 0.011}}, {"height_ang": -11.41, "role": "the reference", "stands_at_eV": 0.0, "r2SCAN": {"without_the_guest": {"stacking": "hexagonal", "neighbours_ang": "3 Hf at 3.125, 3 Hf at 3.130, 6 Hf at 3.199"}, "neighbours_ang": "6 Hf at 3.115, 6 Hf at 3.190", "move_off_the_site_ang": 0.0}}], "change_in_the_fault's_energy_for_each_percent_of_those_sites_mJ_per_m2": {"about": "It's an estimate for dilute guests spread at random, with no segregation. One part sums the energies on the 4 atomic planes of Hf nearest the fault, and is uncertain by about 0.9, from the reference alone. The other is from the fault's own stress, as each per cent changes the lattice by −0.071%, taken as alike along all axes.", "r2SCAN": -7.2, "its_parts": {"from_the_sites": -6.5, "from_the_lattice": -0.7}}, "relaxation_volume_at_the_reference_from_the_cell's_pressure_r2SCAN_ang3": -4.8, "clean_fault_r2SCAN": {"energy_mJ_per_m2": 346, "expansion_along_the_normal_ang": 0.1, "volume_for_each_site_ang3": 22.45}, "perfect_crystal_r2SCAN": {"space_group": "P6_3/mmc (194)", "unstrained_cell_to_which_the_indices_refer": {"a_ang": 3.198, "b_ang": 3.198, "c_ang": 5.047, "alpha": 90.0, "beta": 90.0, "gamma": 120.0}, "bulk_modulus_at_fixed_shape_and_sites_GPa": 110}, "structures_r2SCAN": {"about": "The atoms are those nearest the guest, in Å from it, with z along the fault's normal.", "cell_ang": [[9.596, -5.54, 0.0], [0.0, 11.08, 0.0], [-1.599, -0.923, 25.337]], "at_a_height_of_-1.28_ang": ["Li 0.000 0.000 0.000", "Hf -1.597 -0.922 -2.579", "Hf 1.598 -0.922 -2.581", "Hf 0.000 1.845 -2.581", "Hf 1.622 0.937 2.577", "Hf 0.000 -1.871 2.580", "Hf -1.620 0.936 2.580", "Hf 1.617 2.797 -0.016", "Hf 3.231 0.002 -0.016", "Hf -1.614 -2.800 -0.018", "Hf -3.232 0.002 -0.018", "Hf 1.614 -2.802 -0.017", "Hf -1.620 2.798 -0.017", "Hf 0.001 -3.697 -2.571", "Hf -3.201 1.849 -2.571", "Hf 3.203 1.849 -2.572", "Hf -3.215 -1.856 2.558", "Hf 3.216 -1.856 2.558", "Hf 0.001 3.713 2.558", "Hf -0.001 -0.001 -5.030", "Hf 1.597 -0.922 5.070", "Hf 0.000 1.844 5.070", "Hf -1.599 -0.923 5.070", "Hf -1.595 -4.597 2.542", "Hf -4.779 0.917 2.542", "Hf 1.597 -4.598 2.542", "Hf -3.184 3.682 2.542", "Hf 3.192 -3.691 -2.549", "Hf -1.600 4.610 -2.549", "Hf 4.794 -0.918 -2.549"], "at_the_reference": ["Li 0.000 0.000 0.000", "Hf -1.602 -0.925 -2.504", "Hf 1.602 -0.925 -2.505", "Hf -0.001 1.850 -2.505", "Hf -1.603 -0.925 2.507", "Hf 1.604 -0.925 2.507", "Hf 0.000 1.852 2.507", "Hf 1.620 2.747 -0.004", "Hf 3.189 0.029 -0.004", "Hf -1.569 -2.779 -0.004", "Hf 1.568 -2.779 -0.004", "Hf -3.191 0.030 -0.004", "Hf -1.623 2.747 -0.004", "Hf 3.199 1.847 -2.532", "Hf 3.200 1.847 2.532", "Hf 0.001 -3.694 2.532", "Hf 0.000 -3.694 -2.533", "Hf -3.199 1.847 2.532", "Hf -3.199 1.847 -2.533", "Hf -0.001 -0.001 4.965", "Hf -0.001 -0.001 -4.973", "Hf -4.787 -0.911 2.520", "Hf -3.183 -3.690 2.520", "Hf 3.183 -3.690 -2.520", "Hf 4.788 -0.911 -2.519", "Hf -1.604 4.602 -2.520", "Hf 1.605 4.602 -2.519", "Hf 3.184 -3.690 2.520", "Hf -1.604 4.603 2.520", "Hf -0.001 5.528 -0.005"]}, "run_times": ["r²SCAN relaxation of the perfect crystal, in the DFT code (2 atoms): 20 s on 8 vCPUs (AMD EPYC).", "r²SCAN relaxation of a fault, with single points of it and of the perfect crystal, in the DFT code (10 atoms): 717 s on 16 vCPUs (Intel Xeon).", "a search of a guest's sites and forms on the learned potential PET-MAD (120 atoms): 23 s on 16 vCPUs (AMD EPYC).", "r²SCAN runs of the wide cell without a guest, in the DFT code, 2 runs (120 atoms): 336 to 1,050 s each on 16 vCPUs (AMD EPYC 9755, Intel Xeon).", "r²SCAN relaxation and single point of a guest at one site, in the DFT code, 4 runs (120 atoms): 2,146 to 4,419 s each on 16 vCPUs (AMD EPYC 9755, Intel Xeon, Intel Xeon 6975P-C).", "PBEsol search for the perfect crystal's volume, in the DFT code (2 atoms): 12 s on 8 vCPUs (Intel Xeon).", "PBEsol single points on r²SCAN's structures, in the DFT code, 3 runs (120 atoms): 1,109 to 1,309 s each on 16 vCPUs (AMD EPYC, Intel Xeon).", "RPBE search for the perfect crystal's volume, in the DFT code (2 atoms): 15 s on 8 vCPUs (Intel Xeon).", "RPBE single points on r²SCAN's structures, in the DFT code, 3 runs (120 atoms): 888 to 1,299 s each on 16 vCPUs (Intel Xeon)."]}